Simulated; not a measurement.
{"material": "Pn-3m SiC₂N₄(110) on Pnma GeSe(001)", "family": "junctions of semiconductors and insulators", "design": {"substrate": "GeSe", "film": "SiC2N4", "fit": 1}, "method": "One abrupt interface between two stoichiometric slabs in vacuum, at 0 K, with the film strained to the substrate. Indices are on the axes of each space group's standard setting. Each crystal was relaxed beforehand in r²SCAN+rVV10 in VASP. The learned potential PET-MAD ranked its faces and endings, and with D3 chose the arrangement, and but for magnetic metals and some other magnets set the film's thinning and inner displacements and each slab's far face, which DFT holds as they are. r²SCAN+rVV10 in our DFT code (PAW, 480 eV, dipole correction) relaxed up to 6 Å on each side of the interface, and the same atoms of each slab alone, for up to three pairs of endings. The values are those of the pair with the highest work of separation less the cost of its two cuts, which is the potential's. That pair's bare substrate is then looked up in a table, made once beforehand, of the slabs that this library's calculations relaxed for the same cut of that face. The lowest in the same cell and on the same k-mesh is taken, unless one on another mesh, or in a smaller cell that tiles this one, is clearly lower. Any with more paired anions is passed over. Here that gives none that is over 0.05 J/m² lower than the search's own. The bare film is the search's own, and may not be its lowest. The film is then joined to the relaxed bare substrate again, as it is wherever under 0.5 J/m² of work is left. On that build the new cell ends 0.34 J/m² below the first, so it's reported, and its positions from the learned potential are that placing's. The single points of both bare slabs are then that build's too, as are the bulk runs that line the slabs up. HSE06's edges are from an earlier build, and keep the places that they have there against the middle of r²SCAN+rVV10's gap. Band edges are those of the unstrained bulk crystals in HSE06, plus any spin–orbit shift, lined up by the atoms' potentials in each slab's middle, and followed to the interface along any field there. The spin–orbit shifts of GeSe are from r²SCAN in VASP.", "check_against_measurements": {"summary": "The valence offsets were compared with published measurements on 103 pairs, whatever face was measured, and the conduction offsets on 40, many of them derived from measured gaps. They were 0.91 and 0.93 eV off (root mean square). Half of the valence offsets were within 0.38 eV, but 19 missed by over 1 eV, and the worst by 3.9 eV. Sorted afterwards, those with a face that is said to be made neutral by a partly filled plane, or with a warning of a field, did no better than predicting no change, and those with a gap of over 6 eV were about 1.2 eV off. The work and the dipole are unchecked. About a fifth of the library was added after this comparison: most of its magnets, ordered alloys and semimetals, every crystal of over 24 atoms, and those with Pr, Nd or a noble gas.", "properties": {"valence offset": {"bar": "missed, with a mean error in a change of 0.92 eV, against a bar of 0.35 and 1.76 for predicting no change", "least_change_taken_as_resolved": "0.95 eV"}, "conduction offset": {"bar": "missed, with a mean error in a change of 0.70 eV, against a bar of 0.35 and 1.42 for predicting no change", "least_change_taken_as_resolved": "0.95 eV"}}}, "warnings": ["Nothing tests how far the two crystals would react in time, or whether this interface could be grown. Other faces, endings or oxygen contents can give very different values."], "caution": "Some of these results are doubtful; see the notes after them.", "substrate": {"formula": "GeSe", "space_group": "Pnma", "lattice_lengths_A": [10.904, 3.785, 4.571], "face": "(001)", "cells_in_the_ending": 1, "outer_planes_before_relaxing": "Ge, Se₂ at 1.8 Å, Ge at 2.3 Å", "on_the_relaxed_bare_face": "each element's outermost atom lies at a depth of 0.0 Å for Ge and 1.2 Å for Se", "hse06_gap_eV": 1.33, "r2scan_rvv10_gap_without_spin_orbit_coupling_eV": 1.04, "spin_orbit_coupling_included": true, "bare_ionisation_energy_eV": 4.85, "bare_electron_affinity_eV": 3.52}, "film": {"formula": "SiC2N4", "space_group": "Pn-3m", "lattice_lengths_A": [6.639, 6.639, 6.639], "face": "(110)", "cells_in_the_ending": 1, "outer_planes_before_relaxing": "N, C at 1.0 Å, N at 2.0 Å (the cut goes through a plane of N₂, and leaves it partly filled, with N)", "on_the_relaxed_bare_face": "each element's outermost atom lies at a depth of 0.0 Å for N, 0.0 Å for C and 0.6 Å for Si", "note": "The lattice lengths are the unstrained crystal's, and the bare levels the strained film's.", "hse06_gap_eV": 5.56, "r2scan_rvv10_gap_without_spin_orbit_coupling_eV": 4.79, "spin_orbit_coupling_included": false, "bare_ionisation_energy_eV": null, "bare_electron_affinity_eV": null}, "fit": "2 cells of SiC₂N₄(110) on 3 of GeSe(001), with [1-1-1] along [010], in 123.8 Å² and 232 atoms; the film is strained by +0.6% and −1.2% in the plane and +1.1% along its normal", "values": {"valence_offset_eV": null, "conduction_offset_eV": null, "work_of_separation_J_per_m2": null, "shortest_distance_across_A": 3.18, "interface_dipole_eV": null, "alignment": null}, "standard_errors": {}, "definitions": {"valence_offset_eV": "The film's valence edge less the substrate's.", "conduction_offset_eV": "The film's conduction edge less the substrate's.", "work_of_separation_J_per_m2": "The energy to part the interface into two relaxed slabs, with the film still strained.", "shortest_distance_across_A": "The shortest distance between an atom of the substrate and one of the film.", "interface_dipole_eV": "How far joining raises the film's levels against the substrate's, from where a common vacuum level puts them."}, "search": ["GeSe ends, before relaxing and in one cell of its face, in Ge, Se₂ at 1.8 Å, Ge at 2.3 Å", "SiC₂N₄ ends, before relaxing and in one cell of its face, in N, C at 1.0 Å, N at 2.0 Å (the cut goes through a plane of N₂, and leaves it partly filled, with N)"], "other_endings": [], "bonding": "shortest distance across 3.18 Å (N–Ge, the film's atom first); contacts within 1.17 times their covalent radii and 0.7 Å of both atoms' shortest: none", "structure": {"cell_A": [[-11.356, 0.0, 0.0], [-3.785, -10.904, 0.0], [0.0, 0.0, 57.6]], "symbols": "Ge Se Se Ge Ge Se Se Ge Ge Se Se Ge Ge Se Se Ge Ge Se Se Ge Ge Se Se Ge Ge Se Se Ge Ge Se Se Ge Ge Se Se Ge Ge Se Se Ge Ge Se Se Ge Ge Se Se Ge Ge Se Se Ge Ge Se Se Ge Ge Se Se Ge Ge Se Se Ge Ge Se Se Ge Ge Se Se Ge Ge Se Se Ge Ge Se Se Ge Ge Se Se Ge Ge Se Se Ge Ge Se Se Ge Ge Se Se Ge Ge Se Se Ge Ge Se Se Ge Ge Se Se Ge Ge Se Se Ge Ge Se Se Ge Ge Se Se Ge N C N Si Si C C N N N N N N C C N N Si Si C C N N N N N N C C N N Si Si C C N N N N N N C C N N Si Si C C N N N N N C N N C N Si Si C C N N N N N N C C N N Si Si C C N N N N N N C C N N Si Si C C N N N N N N C C N N Si Si C C N N N N N C N", "substrate_atoms": 120, "positions_from_the_learned_potential_A": [[-8.52, -10.39, 7.27], [-10.41, -9.37, 8.63], [-8.52, -1.71, 8.55], [-10.41, -6.8, 9.09], [-10.41, -1.33, 10.23], [-8.52, -7.1, 10.76], [-10.41, -3.82, 10.84], [-8.52, -9.61, 11.41], [-8.52, -4.09, 12.54], [-10.41, -9.29, 13.1], [-8.52, -1.61, 13.2], [-10.41, -6.8, 13.68], [-10.41, -1.34, 14.9], [-8.52, -7.06, 15.38], [-10.41, -3.84, 15.49], [-8.52, -9.56, 15.97], [-8.52, -4.11, 17.19], [-10.41, -9.29, 17.67], [-8.52, -1.61, 17.77], [-10.41, -6.8, 18.25], [-10.41, -1.34, 19.47], [-8.52, -7.06, 19.95], [-10.41, -3.84, 20.06], [-8.52, -9.56, 20.54], [-8.52, -4.11, 21.76], [-10.41, -9.29, 22.24], [-8.52, -1.61, 22.34], [-10.41, -6.8, 22.82], [-10.41, -1.34, 24.05], [-8.52, -7.06, 24.53], [-10.41, -3.84, 24.63], [-8.52, -9.54, 25.19], [-8.52, -4.17, 26.31], [-10.41, -9.27, 26.9], [-8.52, -1.63, 26.93], [-10.41, -6.78, 27.47], [-10.41, -1.37, 28.62], [-8.52, -7.15, 29.17], [-10.41, -3.95, 29.01], [-8.52, -4.92, 30.41], [-4.73, -10.39, 7.27], [-6.62, -9.37, 8.63], [-4.73, -1.71, 8.55], [-6.63, -6.8, 9.09], [-6.63, -1.33, 10.23], [-4.73, -7.1, 10.76], [-6.62, -3.82, 10.84], [-4.73, -9.61, 11.41], [-4.73, -4.09, 12.54], [-6.62, -9.29, 13.1], [-4.73, -1.61, 13.2], [-6.62, -6.8, 13.68], [-6.62, -1.34, 14.9], [-4.73, -7.06, 15.38], [-6.62, -3.84, 15.49], [-4.73, -9.56, 15.97], [-4.73, -4.11, 17.19], [-6.62, -9.29, 17.67], [-4.73, -1.61, 17.77], [-6.62, -6.8, 18.25], [-6.62, -1.34, 19.47], [-4.73, -7.06, 19.95], [-6.62, -3.84, 20.06], [-4.73, -9.56, 20.54], [-4.73, -4.11, 21.76], [-6.62, -9.29, 22.24], [-4.73, -1.61, 22.34], [-6.62, -6.8, 22.82], [-6.62, -1.34, 24.05], [-4.73, -7.06, 24.53], [-6.62, -3.84, 24.63], [-4.73, -9.54, 25.19], [-4.73, -4.17, 26.31], [-6.62, -9.27, 26.9], [-4.73, -1.63, 26.93], [-6.62, -6.78, 27.47], [-6.62, -1.37, 28.62], [-4.73, -7.15, 29.17], [-6.62, -3.95, 29.01], [-4.73, -4.92, 30.41], [-12.3, -10.39, 7.27], [-14.19, -9.37, 8.63], [-0.95, -1.71, 8.55], [-2.84, -6.8, 9.09], [-2.84, -1.33, 10.23], [-12.31, -7.1, 10.76], [-2.84, -3.82, 10.84], [-12.3, -9.61, 11.41], [-12.3, -4.09, 12.54], [-14.2, -9.29, 13.1], [-0.95, -1.61, 13.2], [-2.84, -6.8, 13.68], [-2.84, -1.34, 14.9], [-12.3, -7.06, 15.38], [-2.84, -3.84, 15.49], [-12.3, -9.56, 15.97], [-12.3, -4.11, 17.19], [-14.2, -9.29, 17.67], [-0.95, -1.61, 17.77], [-2.84, -6.8, 18.25], [-2.84, -1.34, 19.47], [-12.3, -7.06, 19.95], [-2.84, -3.84, 20.06], [-12.3, -9.56, 20.54], [-12.3, -4.11, 21.76], [-14.2, -9.29, 22.24], [-0.95, -1.61, 22.34], [-2.84, -6.8, 22.82], [-2.84, -1.34, 24.05], [-12.3, -7.06, 24.53], [-2.84, -3.84, 24.63], [-12.3, -9.54, 25.19], [-12.3, -4.17, 26.31], [-14.19, -9.27, 26.9], [-0.94, -1.63, 26.93], [-2.84, -6.78, 27.47], [-2.84, -1.37, 28.62], [-12.3, -7.15, 29.17], [-2.84, -3.95, 29.01], [-12.3, -4.92, 30.41], [-4.56, -9.08, 50.33], [-5.14, -8.92, 49.31], [-5.72, -8.76, 48.2], [-6.36, -7.9, 46.98], [-11.67, -8.41, 46.2], [-1.63, -2.09, 46.67], [-12.58, -10.79, 46.89], [-2.8, -1.95, 46.25], [-11.87, -2.12, 47.04], [-11.75, -9.85, 46.98], [-9.51, -0.82, 46.86], [-12.96, -7.85, 45.34], [-6.13, -8.57, 45.45], [-13.0, -6.89, 44.56], [-5.46, -9.16, 44.65], [-13.14, -5.97, 43.83], [-4.79, -9.72, 43.83], [-2.31, -5.15, 42.47], [-4.27, -10.56, 42.47], [-12.75, -10.57, 42.47], [-1.39, -2.4, 42.48], [-13.95, -10.46, 42.47], [-11.55, -10.67, 42.47], [-1.07, -1.24, 42.48], [-1.71, -3.56, 42.47], [-4.8, -9.74, 41.11], [-13.14, -5.97, 41.11], [-5.18, -9.22, 40.1], [-12.75, -6.48, 40.09], [-5.57, -8.7, 39.08], [-12.36, -7.0, 39.08], [-6.09, -7.87, 37.72], [-11.84, -7.83, 37.72], [-1.39, -2.39, 37.72], [-12.74, -10.58, 37.73], [-2.59, -2.29, 37.72], [-11.55, -2.5, 37.72], [-12.43, -9.42, 37.74], [-9.28, -0.83, 37.72], [-12.41, -7.07, 36.32], [-5.52, -8.65, 36.35], [-12.37, -6.14, 35.57], [-4.85, -9.37, 35.66], [-12.34, -5.2, 34.79], [-4.19, -10.13, 34.99], [-2.11, -4.73, 33.59], [-14.91, -10.32, 33.44], [-12.2, -10.31, 33.4], [-1.03, -2.06, 32.94], [-13.29, -10.83, 33.43], [-11.11, -9.79, 33.36], [-0.63, -0.89, 32.88], [-1.44, -3.22, 32.95], [-2.54, -6.32, 32.83], [-2.97, -7.48, 32.86], [-6.78, -3.42, 32.83], [-8.35, -3.63, 50.33], [-8.93, -3.47, 49.31], [-9.51, -3.31, 48.2], [-10.15, -2.45, 46.98], [-4.1, -2.96, 46.2], [-9.2, -7.54, 46.67], [-5.01, -5.34, 46.89], [-10.37, -7.4, 46.25], [-8.09, -7.58, 47.04], [-4.18, -4.4, 46.98], [-5.73, -6.27, 46.86], [-5.39, -2.4, 45.34], [-9.92, -3.12, 45.45], [-5.43, -1.44, 44.56], [-9.25, -3.71, 44.65], [-5.57, -0.52, 43.83], [-8.57, -4.27, 43.83], [-9.88, -10.6, 42.47], [-8.05, -5.11, 42.47], [-5.18, -5.11, 42.47], [-8.96, -7.85, 42.48], [-6.38, -5.01, 42.47], [-3.98, -5.22, 42.47], [-8.64, -6.7, 42.48], [-9.28, -9.01, 42.47], [-8.58, -4.29, 41.11], [-5.56, -0.52, 41.11], [-8.96, -3.77, 40.1], [-5.18, -1.03, 40.09], [-9.35, -3.25, 39.08], [-4.79, -1.54, 39.08], [-9.88, -2.42, 37.72], [-4.27, -2.38, 37.72], [-8.96, -7.84, 37.72], [-5.17, -5.13, 37.73], [-10.16, -7.74, 37.72], [-7.77, -7.95, 37.72], [-4.86, -3.97, 37.74], [-5.5, -6.28, 37.72], [-4.9, -1.61, 36.36], [-9.31, -3.16, 36.33], [-4.99, -0.63, 35.67], [-8.84, -3.9, 35.51], [-8.89, -10.55, 34.97], [-8.42, -4.66, 34.67], [-9.49, -10.32, 33.4], [-7.2, -5.01, 33.57], [-4.66, -4.85, 34.29], [-8.19, -7.72, 32.9], [-5.72, -5.43, 34.33], [-3.59, -4.26, 34.3], [-7.77, -6.56, 32.89], [-8.59, -8.88, 32.86], [-5.88, -1.12, 32.81], [-6.33, -2.27, 32.85], [-3.41, -8.63, 32.83]], "relaxed_positions_A": [[-8.52, -10.39, 7.27], [-10.41, -9.37, 8.63], [-8.52, -1.71, 8.55], [-10.41, -6.8, 9.09], [-10.41, -1.33, 10.23], [-8.52, -7.1, 10.76], [-10.41, -3.82, 10.84], [-8.52, -9.61, 11.41], [-8.52, -4.09, 12.54], [-10.41, -9.29, 13.1], [-8.52, -1.61, 13.2], [-10.41, -6.8, 13.68], [-10.41, -1.34, 14.9], [-8.52, -7.06, 15.38], [-10.41, -3.84, 15.49], [-8.52, -9.56, 15.97], [-8.52, -4.11, 17.19], [-10.41, -9.29, 17.67], [-8.52, -1.61, 17.77], [-10.41, -6.8, 18.25], [-10.41, -1.34, 19.47], [-8.52, -7.06, 19.95], [-10.41, -3.84, 20.06], [-8.52, -9.56, 20.54], [-8.52, -4.11, 21.76], [-10.41, -9.29, 22.24], [-8.52, -1.61, 22.34], [-10.41, -6.8, 22.82], [-10.41, -1.34, 24.05], [-8.52, -7.06, 24.53], [-10.41, -3.83, 24.65], [-8.51, -9.54, 25.19], [-8.52, -4.15, 26.33], [-10.4, -9.27, 26.9], [-8.51, -1.6, 26.95], [-10.41, -6.79, 27.46], [-10.41, -1.36, 28.64], [-8.52, -7.13, 29.19], [-10.42, -3.94, 28.93], [-8.54, -4.86, 30.35], [-4.73, -10.39, 7.27], [-6.62, -9.37, 8.63], [-4.73, -1.71, 8.55], [-6.63, -6.8, 9.09], [-6.63, -1.33, 10.23], [-4.73, -7.1, 10.76], [-6.62, -3.82, 10.84], [-4.73, -9.61, 11.41], [-4.73, -4.09, 12.54], [-6.62, -9.29, 13.1], [-4.73, -1.61, 13.2], [-6.62, -6.8, 13.68], [-6.62, -1.34, 14.9], [-4.73, -7.06, 15.38], [-6.62, -3.84, 15.49], [-4.73, -9.56, 15.97], [-4.73, -4.11, 17.19], [-6.62, -9.29, 17.67], [-4.73, -1.61, 17.77], [-6.62, -6.8, 18.25], [-6.62, -1.34, 19.47], [-4.73, -7.06, 19.95], [-6.62, -3.84, 20.06], [-4.73, -9.56, 20.54], [-4.73, -4.11, 21.76], [-6.62, -9.29, 22.24], [-4.73, -1.61, 22.34], [-6.62, -6.8, 22.82], [-6.62, -1.34, 24.05], [-4.73, -7.06, 24.53], [-6.62, -3.83, 24.65], [-4.74, -9.54, 25.2], [-4.73, -4.16, 26.33], [-6.63, -9.26, 26.91], [-4.72, -1.62, 26.97], [-6.62, -6.77, 27.48], [-6.62, -1.38, 28.65], [-4.73, -7.16, 29.19], [-6.61, -3.95, 28.97], [-4.75, -4.94, 30.42], [-12.3, -10.39, 7.27], [-14.19, -9.37, 8.63], [-0.95, -1.71, 8.55], [-2.84, -6.8, 9.09], [-2.84, -1.33, 10.23], [-12.31, -7.1, 10.76], [-2.84, -3.82, 10.84], [-12.3, -9.61, 11.41], [-12.3, -4.09, 12.54], [-14.2, -9.29, 13.1], [-0.95, -1.61, 13.2], [-2.84, -6.8, 13.68], [-2.84, -1.34, 14.9], [-12.3, -7.06, 15.38], [-2.84, -3.84, 15.49], [-12.3, -9.56, 15.97], [-12.3, -4.11, 17.19], [-14.2, -9.29, 17.67], [-0.95, -1.61, 17.77], [-2.84, -6.8, 18.25], [-2.84, -1.34, 19.47], [-12.3, -7.06, 19.95], [-2.84, -3.84, 20.06], [-12.3, -9.56, 20.54], [-12.3, -4.11, 21.76], [-14.2, -9.29, 22.24], [-0.95, -1.61, 22.34], [-2.84, -6.8, 22.82], [-2.84, -1.34, 24.05], [-12.3, -7.06, 24.53], [-2.84, -3.83, 24.64], [-12.3, -9.54, 25.19], [-12.31, -4.15, 26.33], [-14.2, -9.27, 26.9], [-0.96, -1.61, 26.96], [-2.85, -6.78, 27.47], [-2.83, -1.39, 28.67], [-12.3, -7.2, 29.15], [-2.83, -3.98, 29.05], [-12.25, -4.98, 30.37], [-4.53, -9.06, 50.27], [-5.11, -8.9, 49.24], [-5.68, -8.75, 48.13], [-6.32, -7.88, 46.92], [-11.63, -8.39, 46.14], [-1.6, -2.07, 46.61], [-12.54, -10.78, 46.82], [-2.77, -1.93, 46.19], [-11.84, -2.11, 46.97], [-11.71, -9.84, 46.91], [-9.48, -0.8, 46.8], [-12.93, -7.84, 45.27], [-6.09, -8.55, 45.38], [-12.96, -6.87, 44.5], [-5.42, -9.14, 44.58], [-13.1, -5.96, 43.77], [-4.75, -9.7, 43.76], [-2.27, -5.13, 42.41], [-4.23, -10.54, 42.4], [-12.71, -10.55, 42.4], [-1.35, -2.38, 42.41], [-13.91, -10.44, 42.4], [-11.52, -10.66, 42.41], [-1.03, -1.23, 42.42], [-1.68, -3.54, 42.4], [-4.76, -9.72, 41.04], [-13.1, -5.95, 41.04], [-5.14, -9.2, 40.03], [-12.71, -6.46, 40.03], [-5.53, -8.68, 39.02], [-12.32, -6.98, 39.01], [-6.06, -7.85, 37.66], [-11.8, -7.81, 37.66], [-1.36, -2.37, 37.65], [-12.71, -10.56, 37.66], [-2.55, -2.27, 37.65], [-11.52, -2.48, 37.66], [-12.39, -9.4, 37.67], [-9.25, -0.81, 37.66], [-12.37, -7.05, 36.26], [-5.49, -8.64, 36.29], [-12.35, -6.13, 35.49], [-4.81, -9.38, 35.63], [-12.33, -5.21, 34.7], [-4.15, -10.16, 34.98], [-2.13, -4.73, 33.54], [-14.91, -10.33, 33.4], [-12.2, -10.31, 33.35], [-1.07, -2.02, 32.92], [-13.29, -10.83, 33.36], [-11.11, -9.79, 33.34], [-0.65, -0.86, 32.83], [-1.5, -3.17, 32.96], [-2.6, -6.33, 32.8], [-3.01, -7.49, 32.83], [-6.76, -3.39, 32.81], [-8.31, -3.61, 50.27], [-8.89, -3.45, 49.24], [-9.47, -3.29, 48.13], [-10.11, -2.43, 46.92], [-4.06, -2.94, 46.14], [-9.17, -7.52, 46.61], [-4.97, -5.32, 46.82], [-10.34, -7.38, 46.19], [-8.05, -7.56, 46.97], [-4.14, -4.38, 46.91], [-5.69, -6.26, 46.8], [-5.35, -2.38, 45.27], [-9.88, -3.1, 45.38], [-5.39, -1.42, 44.5], [-9.21, -3.69, 44.58], [-5.53, -0.5, 43.77], [-8.54, -4.25, 43.76], [-9.84, -10.58, 42.41], [-8.02, -5.09, 42.4], [-5.14, -5.1, 42.4], [-8.92, -7.84, 42.41], [-6.34, -4.99, 42.4], [-3.95, -5.2, 42.41], [-8.6, -6.68, 42.42], [-9.25, -8.99, 42.4], [-8.55, -4.27, 41.04], [-5.53, -0.5, 41.04], [-8.93, -3.75, 40.03], [-5.14, -1.01, 40.03], [-9.32, -3.23, 39.02], [-4.75, -1.53, 39.01], [-9.84, -2.4, 37.66], [-4.23, -2.36, 37.66], [-8.93, -7.82, 37.65], [-5.14, -5.11, 37.66], [-10.12, -7.72, 37.65], [-7.73, -7.93, 37.66], [-4.82, -3.95, 37.67], [-5.46, -6.26, 37.66], [-4.88, -1.6, 36.3], [-9.28, -3.15, 36.27], [-4.97, -0.62, 35.61], [-8.85, -3.88, 35.42], [-8.88, -10.53, 34.92], [-8.47, -4.65, 34.56], [-9.49, -10.31, 33.35], [-7.21, -5.0, 33.51], [-4.68, -4.83, 34.28], [-8.16, -7.75, 32.86], [-5.75, -5.39, 34.33], [-3.6, -4.27, 34.28], [-7.71, -6.6, 32.88], [-8.58, -8.9, 32.8], [-5.85, -1.09, 32.74], [-6.31, -2.24, 32.8], [-3.45, -8.64, 32.8]], "largest_force_eV_per_A": 0.042}, "notes_on_the_results": {"warnings": ["The slab of SiC₂N₄ carries a field. The values are less sure for that.", "Alone, the slab of SiC₂N₄ has states deep in its gap, as a face that isn't fully reconstructed does. Its bare levels, the dipole and the work may therefore be far from a real surface's, and so may the line-up where the crystals hardly bond.", "The joined cell has rearranged, moving an atom of N in SiC₂N₄ by 3.7 Å, and another search could end elsewhere.", "The calculated cell of GeSe differs in shape from its measured one by over 5%, so the fit and the strains may not be the real crystal's.", "Alone, the slab of SiC₂N₄ has rearranged, moving an atom of N by 3.7 Å, much as in the joined cell. Its bare levels are that slab's, and the work is measured against it.", "The comparison with measurements had each search's own bare slabs and joined cell, so it doesn't test a work that is found this way."], "why_null": "Values of bare_ionisation_energy_eV, bare_electron_affinity_eV, valence_offset_eV, conduction_offset_eV, work_of_separation_J_per_m2, interface_dipole_eV and alignment that aren't known to be sound are left out."}, "run_times": ["structure search with the learned potential PET-MAD and D3 (232 atoms): 1,064 s on 16 vCPUs (AMD EPYC).", "r²SCAN+rVV10 potentials and edges of a bulk crystal in our DFT code, 2 runs (8 to 14 atoms): 5 to 7 s each on 16 vCPUs (AMD EPYC).", "HSE06 band edges of a bulk crystal in our DFT code, 2 runs (8 to 14 atoms): 7 to 10 s each on 16 vCPUs (AMD EPYC).", "r²SCAN+rVV10 relaxation of a slab in our DFT code, 3 runs (120 to 232 atoms): 324 to 3,889 s each on 16 vCPUs (AMD EPYC, Intel Xeon).", "r²SCAN+rVV10 single point of a slab in our DFT code, 2 runs (120 to 232 atoms): 116 to 322 s each on 16 vCPUs (AMD EPYC).", "r²SCAN+rVV10 relaxation of a slab in our DFT code (112 atoms): 1,715 s on 16 vCPUs (Intel Xeon).", "r²SCAN+rVV10 relaxation of a slab in our DFT code (112 atoms): 243 s on 16 vCPUs (AMD EPYC).", "r²SCAN+rVV10 single point of a slab in our DFT code (112 atoms): 127 s on 16 vCPUs (AMD EPYC).", "r²SCAN+rVV10 single point of a slab in our DFT code, 3 runs (120 to 232 atoms): 62 to 692 s each on 16 vCPUs (AMD EPYC, Intel Xeon).", "r²SCAN+rVV10 single point of a slab in our DFT code (112 atoms): 171 s on 8 vCPUs (Intel Xeon).", "potentials and band edges of a bulk crystal in our DFT code, in r²SCAN+rVV10, 2 runs (8 to 14 atoms): 5 s each on 16 vCPUs (AMD EPYC).", "search of a film's placings with the learned potential PET-MAD and D3 (232 atoms): 116 s on 16 vCPUs (Intel Xeon).", "r²SCAN+rVV10 relaxation of a slab in our DFT code (232 atoms): 798 s on 32 vCPUs (Intel Xeon).", "HSE06 band edges of GeSe, at listed points and over the zone, in our DFT code (8 atoms): 22 s on 16 vCPUs (Intel Xeon).", "HSE06 band edges of SiC₂N₄, at listed points and over the zone, in our DFT code (14 atoms): 13 s on 16 vCPUs (AMD EPYC)."]}